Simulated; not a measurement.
{"step": "CH2OH* → CHOH* + H*", "face": "C54-TiSi₂(131)", "about": "Part of a network of reactions for the thermal atomic layer deposition of TiSi2 on itself. The slab was cut from the crystal at rev-vdW-DF2's lattice (a = 4.805, b = 8.267, c = 8.541 Å), and is 7.5 Å thick, with its lowest 50% of atoms held and Si and Ti outermost. In rev-vdW-DF2 its surface energy is 10% above that of the lowest face that was tried, (111), at chemical potentials midway between those of the film's equilibria with its two neighbouring solids. In rev-vdW-DF2's tests of this slab with Cl, CO and an adatom, a finer k-mesh than the energies' moved an energy of adsorption by up to 0.01 eV (0.8%), a wider cell (where the site was the same) by 0.008 eV (0.5%), and more held layers by 0.01 eV (0.7%), where the percentages are of those energies' mean size. By rev-vdW-DF2's static energies this ending would take up more Si even at the film's Si-poor limit, so a lone fragment here binds to a face that would probably be partly covered. The film is taken to be this form of the crystal, though it may grow in another, or be amorphous.", "method": "Plane-wave PAW DFT in our DFT code. rev-vdW-DF2 made the structures and vibrations, from starts that learned potentials proposed, and r²SCAN+rVV10, optB88-vdW and RPBE are single points on those structures. optB88-vdW is close kin to rev-vdW-DF2, so their agreement shows little, and RPBE has no dispersion, so it binds large fragments too weakly. A star marks what is adsorbed. Each fragment is alone in its cell on a clean face, where a film that grows is crowded and rough. Energies are electronic, with no zero-point energy unless they say so. The slab is Ti24Si48, with its lowest 36 atoms held, in a cell of 1.11 nm² by 22.5 Å, with a dipole correction. Its k-mesh is 2×2 shifted for structures and 3×3 shifted for energies, which are extrapolated from a Gaussian smearing of 0.2 eV. Each energy had a search for lower electronic states. rev-vdW-DF2's also tested for a magnet, and the other methods have spin only where it found one. Wavenumbers are with the slab held still, so by the reduced mass the stretch of a bond to one of its atoms is too low, by up to about half where that atom is much the lighter. Reactants and products are each at their lowest found, and apart, from runs that aren't among those timed here. Atoms count as bonded within 1.22 times the sum of their covalent radii plus 0.1 Å, and hollows of different stacking aren't told apart.", "search": "The learned potential PET-MAD began 18 scans and 40 guesses with the bonds half made, and refined the lowest, which it also tried at 24 other places. Another learned potential climbed from 32 copies of the lowest tops. DFT tried 2 of the lowest paths, and a lower one may exist. Moves between sites and conformers are taken to be faster than the step. One calculator jumped between all these structures, which is the likely cause of any warning on its trajectory's energy.", "known_errors": ["Against 15 barriers of small molecules on Ru, Rh, Ir and NiAl, derived from measurements (three are those of functionals that match molecular beams, one of them RPBE), the mean absolute error was 0.41 eV (46% of the mean size) in rev-vdW-DF2, 0.50 (55%) in r²SCAN+rVV10, 0.35 (39%) in optB88-vdW and 0.16 (18%) in RPBE. On average rev-vdW-DF2 put the 7 from the gas 0.56 eV (77%) too low, the 5 splittings on the surface 0.29 eV (31%) too low and the 3 recombinations 0.28 eV (22%) too high. In rev-vdW-DF2, 29 differences between them of over 0.2 eV (0.87 on average) were 58% off, and 86% had the right sign. So rev-vdW-DF2 missed our pass mark (0.2 eV and 25%, with differences under 50% off and 85% right in sign). RPBE met it. Trends between faces are barely tested. No measured case had a halogen, a precursor or a large ligand, or was on Mo or a silicide.", "A random 162 steps were searched again on PET-MAD alone, about three times as hard and from another seed. In rev-vdW-DF2 its top was over 0.1 eV lower (about 14% of a typical barrier) in 24, and that much higher in 11. Only 10 of the lower ones were converged saddles that lead to the products, and those were at most 0.5 eV lower.", "As a test of the program alone, VASP made r²SCAN+rVV10 single points on the same structures for 1099 steps of smaller fragments without spin. Its barriers differed from our DFT code's by a mean 0.004 eV (0.6% of their mean size), and by at most 0.03."], "outcome": "The top is a saddle that was converged on DFT's forces, with a negative curvature along its mode. DFT relaxations from its two sides gave the structures before and after it. Those could stop at 0.05 eV/Å, so either may be a shelf and no true minimum.", "top_above_the_reactants_eV": {"rev-vdW-DF2": 0.9, "r²SCAN+rVV10": 0.97, "optB88-vdW": 0.98, "RPBE": 1.06, "range": "0.16 eV, 16% of their mean size (0.08 eV without RPBE)"}, "reaction_energy_eV": {"rev-vdW-DF2": 0.26, "r²SCAN+rVV10": 0.31, "optB88-vdW": 0.31, "RPBE": 0.45, "range": "0.19 eV, 57% of their mean size (0.05 eV without RPBE)", "signs": "agree"}, "rates": {"about": "By transition-state theory, at kT/h over the highest in free energy of the top and the two sides, with no tunnelling, diffusion or count of equivalent paths. Where two fragments meet, a constant is per site, and is to be multiplied by both coverages. The adsorbate's atoms vibrate harmonically on a rigid slab, with imaginary modes and those under 50 cm⁻¹ raised to that, which understates the entropy of what is loosely bound.", "°C": [200, 300, 400], "forward": {"rev-vdW-DF2_zero_point_change_to_the_top_eV": -0.18, "rev-vdW-DF2_prefactor_over_the_top_at_300_°C_per_s": "2.3e+12", "log10_rate_constant_per_s": {"rev-vdW-DF2": [4.6, 6.0, 7.0], "r²SCAN+rVV10": [3.8, 5.4, 6.4], "optB88-vdW": [3.7, 5.3, 6.4], "RPBE": [2.9, 4.6, 5.8], "range": [1.7, 1.4, 1.2], "range_without_RPBE": [0.9, 0.7, 0.6]}}, "backward": {"rev-vdW-DF2_zero_point_change_to_the_top_eV": -0.01, "rev-vdW-DF2_prefactor_over_the_top_at_300_°C_per_s": "7.6e+12", "log10_rate_constant_per_s": {"rev-vdW-DF2": [6.1, 7.3, 8.2], "r²SCAN+rVV10": [5.9, 7.2, 8.0], "optB88-vdW": [5.8, 7.1, 8.0], "RPBE": [6.5, 7.6, 8.4], "range": [0.7, 0.5, 0.4], "range_without_RPBE": [0.3, 0.2, 0.2]}}}, "in_rev-vdW-DF2": {"apart": {"CH2OH*": "C to 1 Si; O to 1 Ti", "CHOH*": "C to 1 Si and 2 Ti; O to 1 Ti", "H*": "H to 2 Ti"}, "along_the_path": {"before": {"eV_against_the_top_on_the_structures_mesh": -0.74, "parting_C1–H2_Å": 1.13, "bonded": "C to 1 Si and 1 Ti; H to 1 Ti; O to 1 Ti"}, "top": {"eV_against_the_top_on_the_structures_mesh": 0.0, "parting_C1–H2_Å": 1.68, "bonded": "C to 1 Si and 1 Ti; H to 1 Ti; O to 1 Ti"}, "after": {"eV_against_the_top_on_the_structures_mesh": -0.39, "parting_C1–H2_Å": 2.56, "bonded": "C to 1 Si and 1 Ti; H to 1 Si and 1 Ti; O to 1 Ti"}}, "at_the_top": {"bonds_to_the_slab_Å": {"C1–Si(s)": [1.92], "C1–Ti(s)": [2.26], "H2–Ti(s)": [1.81], "O4–Ti(s)": [2.13]}, "own_bonds_Å": {"C1–H3": 1.1, "C1–O4": 1.5, "O4–H5": 0.98}, "bader_charge_e": -1.19, "bader_charges_e": {"C1": -0.53, "H2": -0.19, "H3": 0.05, "O4": -1.07, "H5": 0.56}, "work_function_eV": {"clean": 4.38, "with_it": 4.01}, "d_band_centre_of_the_bonded_atoms_when_clean_eV": 1.09, "largest_move_of_a_slab_atom_Å": 0.18, "wavenumbers_cm-1": "1037i 157 202 345 353 464 536 682 746 857 1118 1232 1544 2986 3541", "structure_Å": "C1 0.00 0.00 1.28; H2 -1.11 -1.24 1.04; H3 0.49 -0.46 2.15; O4 -0.96 1.03 1.80; H5 -1.69 0.57 2.26; Ti(s) -0.52 -1.04 -0.66; Si(s) 1.11 0.84 -0.05; Ti(s) -1.51 2.00 -0.01"}}, "run_times": ["a search for a fragment's poses with the learned potential PET-MAD (77 atoms): 266 s on 16 vCPUs (Intel Xeon).", "a search for a step's saddles with the learned potential PET-MAD (77 atoms): 624 s on 16 vCPUs (Intel Xeon).", "rev-vdW-DF2 search for a saddle and its ends in our DFT code, with the learned potential PET-MAD choosing the steps (77 atoms): 423 s on 16 vCPUs (AMD EPYC).", "rev-vdW-DF2 relaxation of a slab in our DFT code (72 atoms): 31 s on 16 vCPUs (AMD EPYC).", "rev-vdW-DF2 single point on a slab in our DFT code, with a search for lower electronic states, 3 runs (72 to 77 atoms): 17 to 265 s each on 16 vCPUs (AMD EPYC, Intel Xeon).", "r²SCAN+rVV10 single point on a slab in our DFT code, with a search for lower electronic states, 2 runs (72 to 77 atoms): 97 to 151 s each on 16 vCPUs (AMD EPYC, Intel Xeon).", "optB88-vdW single point on a slab in our DFT code, with a search for lower electronic states, 2 runs (72 to 77 atoms): 38 to 41 s each on 16 vCPUs (AMD EPYC).", "RPBE single point on a slab in our DFT code, with a search for lower electronic states, 2 runs (72 to 77 atoms): 38 to 86 s each on 16 vCPUs (Intel Xeon).", "searches for saddles and their ends with a learned potential, and not DFT (77 atoms): 26 s on one shared H100.", "rev-vdW-DF2 force constants of an adsorbate by finite differences in our DFT code (77 atoms): 1,145 s on 16 vCPUs (Intel Xeon)."]}